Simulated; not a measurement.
{"formula": "KNaTeO3·3H2O", "space_group": "P31c", "property": "surface energy and band edges", "of": {"face": "(0 0 0 1)", "terminations": ["Te, with K at 0.27 Å beneath it as cut", "Na, with 3 O at 1.45 Å beneath it as cut"]}, "method": {"name": "r²SCAN on a slab", "program": "dft"}, "notes": ["The cut breaks 8.2 K–O (2.84 Å) and 8.2 Na–O (2.48 Å) bonds per nm², for the two new faces together.", "The slab's two sides differ, so its energy and stress are their means, and any pair of numbers is in the order of the terminations.", "The slab is bare and stoichiometric. A learned potential (PET-OMat) chose its cut.", "The values leave out spin–orbit coupling.", "The remaining notes are on the crystal's structure and ground state.", "The gap in r²SCAN is typically 20 to 30% too narrow, by our tests."], "caution": "Some of these results are doubtful; see the notes after them.", "structure": {"cell": {"a": 6.518, "c": 8.863}, "sites": [["K", "2b", "1/3", "2/3", 0], ["Na", "2b", "1/3", "2/3", 0.4283], ["H", "6c", 0.0232, 0.4319, 0.707], ["H", "6c", 0.0565, 0.6829, 0.6971], ["Te", "2a", 0, 0, 0.4694], ["O", "6c", 0.0049, 0.5491, 0.2648], ["O", "6c", 0.0937, 0.2888, 0.5657]], "relaxed_in": "r²SCAN", "starting_structure": "a measured one from the Crystallography Open Database", "slab": {"atoms": 90, "thickness_A": 26.6, "surface_cell": {"a": 6.52, "b": 6.52, "gamma": 120.0}}}, "values": {"mean_surface_energy_J_per_m2": null, "ionisation_energy_eV": null, "electron_affinity_eV": null}, "ground_state": {"method": "r²SCAN", "program": "dft", "energy_above_hull_meV_per_atom": 0, "magnetic_order": "none"}, "notes_on_the_results": {"notes": ["As cut, the slab has an electric field inside, from a polar cut or from charge that passes between its sides, and it wasn't relaxed. Another termination of this face needn't have one. Such a field tilts a slab's levels, and makes its energy depend on its thickness. So its figures are unreliable, and none is given as a value."], "on_the_method": {"known_error": "None applies, since it gives no value."}}, "run_times": {"this_property": ["The learned potential PET-OMat, first guess at the structure, which DFT may not use (30 atoms): 12 s on 4 vCPUs (Intel Xeon).", "The learned potential PET-OMat, screening and relaxations of candidate slabs, 6 runs: from 3.4 min (at most 128 atoms, 1 face) to 21 min (at most 128 atoms, 11 faces) on 16 vCPUs, summing to 42 min.", "r²SCAN relaxation in a fixed cell, 6 runs (cell with vacuum): from 19 s (60 atoms, 6 k-points, 8 steps) to 3.6 min (180 atoms, 4 k-points, 15 steps) on 16 vCPUs, summing to 6.4 min.", "r²SCAN single point, 11 runs (cell with vacuum): from 13 s (60 atoms, 12 k-points) to 1.9 min (180 atoms, 6 k-points) on 16 vCPUs, summing to 8.3 min.", "r²SCAN single point, 7 runs: from 17 s (30 atoms, 48 k-points) to 49 s (30 atoms, 60 k-points) on 4 vCPUs (Intel Xeon), summing to 4.2 min.", "r²SCAN single point with band energies, 3 runs (cell with vacuum): from 73 s (90 atoms, 12 k-points, bands at 20 k-points) to 96 s (180 atoms, 6 k-points, bands at 14 k-points) on 16 vCPUs, summing to 4.2 min.", "r²SCAN single point with band energies, 2 runs (30 atoms, bands at 1 k-point): 14 s (3×3×3 k-mesh) and 14 s (24 k-points) on 4 vCPUs (Intel Xeon).", "HSE06 single point with band energies (30 atoms, 3×3×3 k-mesh, bands at 2 k-points): 48 s on 16 vCPUs (Intel Xeon).", "HSE06 single point, 3 runs (4 k-points, cell with vacuum): from 24 s (60 atoms) to 4.0 min (120 atoms) on 16 vCPUs, summing to 5.5 min.", "Together these used 18 vCPU-hours.", "These runs were for 6 cuts of its faces together."]}}